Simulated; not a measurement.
{"formula": "CeOs4P12", "space_group": "Im-3", "property": "the elastic constants, and the bulk, shear and Young's moduli, in HSE06", "method": {"name": "small strains in HSE06, starting from the crystal as relaxed in HSE06", "program": "dft", "run_in": "HSE06", "in_general": "The crystal is relaxed in HSE06, with D3 dispersion if its ground state is in HSE06+D3 or has layers, chains or molecules, and strained slightly along each independent direction, in its magnetic order. Each cell's atoms are relaxed on a coarse k-mesh, and r²SCAN's change of stress on a fine one corrects for that, except in magnetic, correlated or nearly gapless insulators. The moduli are Hill's means at 0 K. The DFT code relaxes the crystal and each strained cell's atoms, and gives the stresses. Our own scripts combine them and fit the constants."}, "caution": "Some of these results are doubtful; see the notes after them.", "structure": {"cell": {"a": 8.052}, "sites": [["Ce", "2a", 0, 0, 0], ["Os", "8c", 0.25, 0.25, 0.25], ["P", "24g", 0, 0.1432, 0.3578]], "relaxed_in": "HSE06", "starting_structure": "a calculated one from the Materials Project"}, "values": {"bulk_modulus_in_HSE06_in_GPa": null, "shear_modulus_in_HSE06_in_GPa": null, "Young's_modulus_in_HSE06_in_GPa": null}, "notes_on_the_results": {"notes": ["There are no reliable elastic constants in HSE06. A strained cell lies 2.0 meV per atom lower than it would if its stress were linear in the strain, so the stresses give no reliable elastic constants. That can happen where a strain lets an open shell's orbitals or spins settle into another state, or where the crystal is near an instability.", "A linear fit to the stresses all the same gives, in GPa, C₁₁ = 324, C₁₂ = 95.2, C₄₄ = 115 (atoms relaxed under strains of about 1%). Hill's mean of those gives a bulk modulus of 171 GPa and a shear modulus of 115 GPa. These numbers may be far off, and don't count as results."]}, "run_times": {"this_calculation": ["r²SCAN relaxation in a fixed cell for the elastic constants, 6 runs (34 atoms, 7×7×7 k-mesh, spin-polarised, 5 steps): 2.7 to 13 min each on 16 vCPUs (AMD EPYC), summing to 44 min.", "HSE06 relaxation in a fixed cell for the elastic constants, 3 runs (34 atoms, 4 k-points, spin-polarised): from 8.7 min (4 steps) to 25 min (5 steps) on 16 vCPUs, summing to 52 min.", "r²SCAN single point for the elastic constants, 6 runs (34 atoms, 4 k-points, spin-polarised): 24 s to 3.6 min each on 4 vCPUs (Intel Xeon), summing to 9.2 min.", "r²SCAN single point for the elastic constants, 6 runs (34 atoms, 7×7×7 k-mesh, spin-polarised): 99 s to 4.4 min each on 16 vCPUs, summing to 20 min.", "Together these used 32 vCPU-hours."]}}